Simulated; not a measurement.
{"formula": "CsH2PO4", "space_group": "P2_1/m", "property": "the elastic constants, and the bulk, shear and Young's moduli", "method": {"name": "small strains, starting from the crystal as relaxed in AM05", "program": "VASP 6.6.1", "run_in": "AM05", "as_run": ["VASP strained the relaxed crystal, in AM05."], "in_general": "The cell is strained slightly along each independent direction, its atoms are relaxed, and the elastic constants are read from the stresses, in the ground state's own method and magnetic order. The moduli are Hill's means for a dense polycrystal at 0 K. They say how a perfect crystal gives at first, and nothing of when it yields or breaks. Our DFT code, VASP or ABINIT gives the forces and stresses, and our own scripts fit the constants to them. Outside our DFT code they also relax the atoms, and they correct VASP's stress for its cutoff.", "caveats": ["In the real crystal, the H of each of the shortest hydrogen bonds lies in one of two places at random. Here it lies midway between them."]}, "notes": ["VASP strained the relaxed crystal, in AM05."], "caution": "Some of these results are doubtful; see the notes after them.", "values": {"bulk_modulus_in_GPa": null, "shear_modulus_in_GPa": null, "Young's_modulus_in_GPa": null}, "structure": {"cell": {"a": 4.909, "b": 6.409, "c": 8.199, "beta": 110.29}, "sites": [["Cs", "2e", 0.4441, 0.25, 0.7292], ["H", "2a", 0, 0, 0], ["H", "2e", 0.6718, 0.25, 0.339], ["P", "2e", 0.0363, 0.25, 0.229], ["O", "2e", 0.362, 0.25, 0.3227], ["O", "2e", 0.896, 0.25, 0.3758], ["O", "4f", 0.0765, 0.5507, 0.8813]], "relaxed_in": "AM05", "starting_structure": "a calculated one from the Materials Project"}, "notes_on_the_results": {"notes": ["Stiffness: a strain of about 1% moves atoms by up to 0.28 Å, too far for the stresses to be taken as linear in it, so there are no reliable elastic constants. The crystal is very soft along that motion, or unstable. Atoms of the site O3 move furthest, one of them roughly along [1−11], under the strain ε₂ = +1%, ε₄ = −1.5% (x along a and y in the plane of a and b).", "A linear fit to the stresses all the same gives, in GPa, C₁₁ = 92.4, C₁₂ = 11.9, C₁₃ = 9.5, C₂₂ = 18.9, C₂₃ = 10.8, C₃₃ = 26.7, C₄₄ = 3.5, C₅₅ = 5.4, C₆₆ = 4.4, C₁₅ = 1.4, C₂₅ = −1.0, C₃₅ = 1.3, C₄₆ = −2.4 (atoms relaxed under strains of about 1%, x along a and y in the plane of a and b). Hill's mean of those gives a bulk modulus of 19.2 GPa and a shear modulus of 6.9 GPa. These numbers may be far off, and don't count as results."]}, "run_times": {"this_calculation": ["The learned potential PET-OMat, finite-difference Hessian to precondition DFT's relaxation, 8 runs (16 atoms): 10 to 11 s each on 4 vCPUs (AMD EPYC), summing to 86 s.", "VASP, AM05 relaxation in a fixed cell for the elastic constants, 8 runs (16 atoms, 72 k-points): from 2.1 min (3 steps) to 24 min (13 steps) on 32 vCPUs, summing to 58 min.", "Together these used 31 vCPU-hours."]}}